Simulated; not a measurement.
{"formula": "Mo2(PO4)3", "space_group": "P1", "property": "surface energy and band edges", "of": {"face": "(0 1 0)", "terminations": ["PO, with 2 O at 0.15 Å beneath it as cut", "PO2, with O at 0.19 Å beneath it as cut"]}, "method": {"name": "r²SCAN+U (U = 2.7 eV on Mo) on a slab", "program": "dft"}, "notes": ["The cut breaks 6.0 Mo–O (1.97 to 2.08 Å) and 3.0 P–O (1.50 to 1.52 Å) bonds per nm², for the two new faces together.", "The slab's two sides differ, so its energy and stress are their means, and any pair of numbers is in the order of the terminations.", "In the slab's middle, the orbitals that have a U started from the crystal's own filling. Near its faces they went on from a thinner slab's, which had started from that too. The free atoms were slightly shaken. The outer ions' other fillings weren't searched, and one may lie lower.", "The slab is bare and stoichiometric. A learned potential (PET-OMat) chose its cut and starting positions, from which r²SCAN+U relaxed it, with its middle held.", "The remaining notes are on the crystal's structure and ground state.", "The gap in r²SCAN+U may be too narrow, but a U on Mo or W can also open a gap in a crystal that is really a metal.", "r²SCAN+U can choose the wrong magnetic order, or give one to a crystal that really has none."], "caution": "Some of these results are doubtful; see the notes after them.", "structure": {"cell": {"a": 8.566, "b": 8.608, "c": 8.887, "alpha": 61.16, "beta": 61.39, "gamma": 60.29}, "sites": [["Mo", "1a", 0, 0, 0], ["Mo", "1a", 0.2108, 0.2272, 0.3598], ["Mo", "1a", 0.4933, 0.5018, 0.511], ["Mo", "1a", 0.7141, 0.7217, 0.8646], ["P", "1a", 0.1071, 0.8238, 0.6909], ["P", "1a", 0.3167, 0.6134, 0.1857], ["P", "1a", 0.3946, 0.1084, 0.6813], ["P", "1a", 0.5965, 0.9047, 0.1779], ["P", "1a", 0.8246, 0.3932, 0.6821], ["P", "1a", 0.8816, 0.333, 0.1868], ["O", "1a", 0.0658, 0.2671, 0.2317], ["O", "1a", 0.1008, 0.8249, 0.8664], ["O", "1a", 0.1491, 0.8011, 0.1641], ["O", "1a", 0.1544, 0.9913, 0.5298], ["O", "1a", 0.2117, 0.0809, 0.842], ["O", "1a", 0.259, 0.6379, 0.6645], ["O", "1a", 0.2749, 0.4555, 0.1928], ["O", "1a", 0.3429, 0.5609, 0.3638], ["O", "1a", 0.3491, 0.1741, 0.5051], ["O", "1a", 0.4264, 0.2622, 0.6858], ["O", "1a", 0.4442, 0.0918, 0.2044], ["O", "1a", 0.495, 0.6312, 0.0267], ["O", "1a", 0.5551, 0.9222, 0.6917], ["O", "1a", 0.5727, 0.7371, 0.3433], ["O", "1a", 0.6014, 0.8957, 0.0085], ["O", "1a", 0.6373, 0.445, 0.6613], ["O", "1a", 0.7177, 0.3412, 0.3623], ["O", "1a", 0.7875, 0.922, 0.1405], ["O", "1a", 0.82, 0.5372, 0.7383], ["O", "1a", 0.8631, 0.1971, 0.8248], ["O", "1a", 0.8708, 0.5209, 0.0385], ["O", "1a", 0.9035, 0.1796, 0.1309], ["O", "1a", 0.9164, 0.8332, 0.7071], ["O", "1a", 0.9839, 0.3867, 0.5011]], "relaxed_in": "r²SCAN+U (U = 2.7 eV on Mo)", "starting_structure": "a calculated one from the Materials Project", "slab": {"atoms": 102, "thickness_A": 21.2, "surface_cell": {"a": 8.57, "b": 8.89, "gamma": 118.6}}}, "values": {"mean_surface_energy_J_per_m2": null, "ionisation_energy_eV": null, "electron_affinity_eV": null}, "ground_state": {"method": "r²SCAN+U", "program": "dft", "energy_above_hull_meV_per_atom": 17, "magnetic_order": "ferrimagnetic", "kind_of_order_is_decided_in_this_method": false}, "notes_on_the_results": {"notes": ["Those differ slightly, which adds to the error of any difference between the runs, and can by itself fail a check.", "The slab, or the cell that it's set against, may not have kept the crystal's state of spins and orbitals, since the slab has under a quarter of that cell's gap. So its figures are unreliable, and none is given as a value.", "The remaining notes are on the crystal's structure and ground state.", "The crystal's relaxation began in space group C2 with 34 atoms in the primitive cell, and didn't keep that symmetry.", "Another structure of this formula, one from the Materials Project in space group P2_1/c, lies 17 meV per atom below the crystal.", "The magnetic order is undecided, since the lowest states are too close to rank with confidence.", "The gap depends on the order: in r²SCAN+U and on the same k-points, another state, with opposed spins and no net moment, has a gap that is 0.07 eV wider."], "on_the_method": {"known_error": "None applies, since it gives no value."}}, "run_times": {"this_property": ["The learned potential PET-OMat, first guess at the structure, which DFT may not use (34 atoms): 22 s on 4 vCPUs (AMD EPYC).", "The learned potential PET-OMat, screening and relaxations of candidate slabs, 5 runs: from 2.3 min (at most 96 atoms, 1 face) to 14 min (at most 200 atoms, 8 faces) on 16 vCPUs, summing to 35 min.", "r²SCAN+U single point, 29 runs (spin-polarised): from 27 s (34 atoms, 36 k-points) to 28 min (102 atoms, 49 k-points, cell with vacuum) on 16 vCPUs (AMD EPYC), summing to 4.2 h.", "r²SCAN+U relaxation in a fixed cell, 12 runs (spin-polarised): from 78 s (34 atoms, 36 k-points, 8 steps) to 30 min (102 atoms, 25 k-points, cell with vacuum, 12 steps) on 16 vCPUs (AMD EPYC), summing to 77 min.", "r²SCAN+U relaxation in a fixed cell, 2 runs (68 atoms, 4 k-points, spin-polarised, cell with vacuum): 31 min (18 steps) and 42 min (25 steps) on 16 vCPUs (AMD EPYC).", "r²SCAN+U single point with band energies, 2 runs (spin-polarised): 38 s (34 atoms, 3×3×3 k-mesh, bands at 1 k-point) and 6.5 min (102 atoms, 16 k-points, bands at 20 k-points, cell with vacuum) on 16 vCPUs (AMD EPYC).", "HSE06 single point with band energies, 2 runs (34 atoms, 3×3×3 k-mesh, bands at 5 k-points, spin-polarised): 2.0 to 2.1 min each on 32 vCPUs (AMD EPYC).", "PBEsol+U single point, 2 runs (34 atoms, 8 k-points, spin-polarised): 28 to 29 s each on 4 vCPUs (AMD EPYC).", "PBEsol+U search for the lowest filling of the orbitals (34 atoms, 8 k-points, spin-polarised, light settings): 3.1 min on 4 vCPUs (AMD EPYC).", "Together these used 120 vCPU-hours.", "These runs were for 6 cuts of its faces together."]}}